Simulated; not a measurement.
{"formula": "Sr3Se2I2", "space_group": "C2/m", "property": "effective masses", "method": {"name": "r²SCAN+rVV10 without spin–orbit coupling or phonons, as the bare bands' conductivity masses, averaged over each edge's carriers at 300 K", "program": "The DFT code and BoltzTraP2 26.3.1", "known_error": "In our tests against HSE06 with spin–orbit coupling, r²SCAN's mean masses were 8% off for the electrons of 12 semiconductors and 13% off for the holes of nine, which were mostly too light."}, "notes": ["A carrier's mass is the harmonic mean over directions.", "The distance to the next band is the least at one k-point, among the states within 0.1 eV of the edge.", "Spin–orbit coupling on its heavy atoms can change the masses markedly.", "Coordinates of k are in the reciprocal axes of the conventional cell.", "The remaining notes are on the crystal's structure and ground state.", "The gap in r²SCAN+rVV10 is typically 20 to 30% too narrow, by our tests.", "With spin–orbit coupling a gap in r²SCAN+rVV10 is usually too narrow, so it needn't be nearer the real one than the gap without."], "structure": {"cell": {"a": 14.841, "b": 4.422, "c": 8.124, "beta": 98.16}, "sites": [["Sr", "2a", 0, 0, 0], ["Sr", "4i", 0.2373, 0, 0.7697], ["Se", "4i", 0.3713, 0, 0.0935], ["I", "4i", 0.1249, 0, 0.3813]], "relaxed_in": "r²SCAN+rVV10", "starting_structure": "a calculated one from the Alexandria database"}, "values": {"electron_mass_mₑ": 0.53, "electron_masses_by_direction_mₑ": {"along b": 0.33, "at 17° from a": 0.46, "at 17° from the normal to the ab plane": 2.0}, "electron_density_of_states_mass_mₑ": 0.66, "effective_density_of_conduction_states_at_300_K_per_cm3": 1.3e+19, "conduction_bottom_at": "zone-boundary point k = (1, 0, 0)", "distance_to_the_next_conduction_band_eV": 1.26, "hole_mass_mₑ": 1.5, "hole_masses_by_direction_mₑ": {"normal to the bc plane": 0.88, "along b": 1.6, "along c": 5.5}, "hole_density_of_states_mass_mₑ": 1.7, "effective_density_of_valence_states_at_300_K_per_cm3": 5.5e+19, "valence_top_at": "Γ", "distance_to_the_next_valence_band_eV": 0.03}, "ground_state": {"method": "r²SCAN+rVV10", "program": "dft", "energy_above_hull_meV_per_atom": 61, "magnetic_order": "none"}, "run_times": {"this_property": ["r²SCAN+rVV10 single point with band energies (7 atoms, 36 k-points, bands at 58 k-points): 15 s on 4 vCPUs (Intel Xeon).", "r²SCAN+rVV10 single point with band energies, 5 runs (7 atoms, 36 k-points): from 11 s (bands at 320 k-points) to 14 s (bands at 299 k-points) on 16 vCPUs (Intel Xeon), summing to 62 s.", "BoltzTraP2, band interpolation and Boltzmann transport (7 atoms, 4 bands, 686 irreducible k-points): 25 s on 4 vCPUs (AMD EPYC).", "Together these used 19 vCPU-minutes."]}}